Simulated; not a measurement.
{"formula": "BaRhSb2", "space_group": "Cmcm", "property": "optical response and colour of a metal", "method": {"name": "r²SCAN+rVV10", "program": "dft", "known_error": "In our tests on 21 metals, its reflectance near 633 nm missed the measured one by 4 percentage points in the median, but by 19 to 28 in copper, TiN and AuAl₂, and in an earlier test by 38 in VN."}, "notes": ["The spectrum is that of independent particles, without local fields or spin–orbit coupling. The free electrons' damping isn't calculated, but taken as 0.1 eV. The transitions between bands are smeared by 0.1 eV, and their lifetimes, which would smooth peaks and dips, are left out.", "A reflectance is a flat surface's at normal incidence, and the colour is that of its mirror reflection in daylight. They and ε are means over polarisations. The film is free-standing and has that mean ε, and the sunlight is AM1.5G. The sphere is far smaller than the wavelength, and a value for a range is a mean over photon energy.", "The lowest plasmon is taken as the first energy at which ε₁ rises through zero with an ε₂ under 2, or under 5 if that zero is sharp. The strongest peak of energy loss can lie far higher. Over 8 eV ε₁ often grazes zero, so the plasmon can be many eV wide, and another zero could have counted. Its energy hasn't been tested against measurement."], "values": {"unscreened_plasma_energy_of_free_electrons_eV": 3.59, "least_unscreened_plasma_energy_over_polarisations_eV": 2.7, "polarisation_of_plasmon_and_onset": "along a", "lowest_plasmon_eV": 12.19, "interband_onset_eV": null, "reflectance_percent": {"450 nm": 40, "550 nm": 44, "633 nm": 46, "650 nm": 47}, "permittivity_at_633_nm": {"ε1": -0.11, "ε2": 14}, "interband_ε2": {"0.5 eV": 44, "0.75 eV": 33, "1 eV": 20, "1.25 eV": 16, "1.5 eV": 14, "2 eV": 14, "3 eV": 7.9, "5 eV": 8.7}, "plasmonic_quality_−ε1/ε2_at_633_nm": 0.01, "colour_CIELAB": {"L*": 72, "a*": -1, "b*": 4, "C*": 5}, "sunlight_absorbed_by_an_opaque_piece_percent": 48, "daylight_through_a_10_nm_film_percent": 34, "width_of_hyperbolic_range_eV": 0.0, "absorption_of_a_small_sphere_in_water_um2_per_um3": {"400 to 700 nm": 21, "700 to 1350 nm": 9.3}, "mean_interband_ε2_from_800_to_2500_nm": 24}, "structure": {"cell": {"a": 4.838, "b": 18.488, "c": 4.829}, "sites": [["Ba", "4c", 0, 0.1063, 0.25], ["Rh", "4c", 0, 0.3108, 0.25], ["Sb", "4c", 0, 0.4518, 0.25], ["Sb", "4c", 0, 0.7496, 0.25]], "relaxed_in": "r²SCAN+rVV10", "starting_structure": "a calculated one, made by putting other elements into a structure from the Materials Project or the Crystallography Open Database and relaxing it with the learned potential PET-OMat"}, "ground_state": {"method": "r²SCAN+rVV10", "program": "dft", "energy_above_hull_meV_per_atom": 0, "magnetic_order": "none"}, "notes_on_the_results": {"notes": ["The free electrons' plasma energy is 3.59 eV (4.4 along a, 2.7 along b and 3.4 along c). The plasmon is given for light polarised along a, where the crystal conducts best. That polarisation's ε₁ first rises through zero at 1.78 eV, but with an ε₂ of 7.5 that is too damped to count as a plasmon. The lowest zero that is sharp, or has little loss, is the plasmon at 12.19 eV.", "For light polarised along a, the ε₂ of the transitions between bands is already over 1 at 0.3 eV, the lowest energy that is looked at, so no onset is given. A clear window, in which it stays under 1 just above the plasmon, is looked for only where the plasmon lies under 5 eV.", "At 633 nm, by axis, ε is 0.59 + 7.4i along a, −1.9 + 20i along b and 0.96 + 15i along c. Depending on the polarisation, it reflects 35% along a, 56% along b and 48% along c, a contrast of 20 points by the unrounded values.", "The absorption of a small sphere of it in water has no strong, clear peak between 0.5 and 5 eV, but rises to 50 μm² per μm³ by 5 eV. The sphere's plasmon needs ε₁ near −3.5 and a small ε₂.", "From 1.86 eV to 3.55 eV, ε₁ is negative for one polarisation and positive for another, and that is the widest of several such stretches. But to count as hyperbolic it has to be larger in size than ε₂ in both, and no such range is 0.05 eV wide. Within that stretch it comes nearest at 2.92 eV, where ε is 4.3 + 6.4i along a, −2.6 + 10i along b and 0.10 + 8.1i along c."]}, "run_times": {"this_property": ["r²SCAN+rVV10 single point with independent-particle optics (8 atoms, 270 k-points, 135-point k-mesh for the optics, 138 bands, k·p interpolation between the k-points): 73 s on 4 vCPUs (AMD EPYC)."]}}